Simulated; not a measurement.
{"formula": "Ba2YTaO6", "space_group": "Fm-3m", "property": "large polarons", "method": {"name": "r²SCAN, by Fröhlich's model and Feynman's solution of it, from the band masses, the Born charges and the vibrations at Γ", "program": "dft", "known_error": "In our tests on six simple semiconductors and halides, the electrons' coupling lay within 20% of the value that follows from measurements in five (listed by Devreese, arXiv:cond-mat/0004497) and was half of it in CuCl (whose measured phonon we took from memory), and holes, edges of d or f bands and compounds of Pb, Bi or Po weren't tested."}, "notes": ["Spin–orbit coupling is left out. Where the edge is made of the p, d or f levels of Ta, it can change a mass severalfold, and the other values change with the mass.", "Masses are in electron masses, at the polar phonons' energy from each band edge, and α is the Fröhlich coupling. The model leaves out short-range forces, which can trap a carrier whatever its α.", "The remaining notes are on the crystal's structure and ground state.", "In a wide-gap oxide of Ti, V, Nb, Ta, Mo or W, the gap in r²SCAN is typically 0 to 15% below the measured edge of absorption, by our tests."], "caution": "Some of these results are doubtful; see the notes after them.", "structure": {"cell": {"a": 8.458}, "sites": [["Ba", "8c", 0.25, 0.25, 0.25], ["Y", "4a", 0, 0, 0], ["Ta", "4b", 0.5, 0.5, 0.5], ["O", "24e", 0.2643, 0, 0]], "relaxed_in": "r²SCAN", "starting_structure": "a calculated one from the Materials Project"}, "values": {"electron_frohlich_coupling": null, "electron_polaron_binding_meV": null, "electron_polaron_mass_m_e": null, "hole_frohlich_coupling": null, "hole_polaron_binding_meV": null, "hole_polaron_mass_m_e": null, "mean_longitudinal_polar_phonon_meV": null}, "ground_state": {"method": "r²SCAN", "program": "dft", "energy_above_hull_meV_per_atom": 0, "magnetic_order": "none"}, "notes_on_the_results": {"notes": ["A vibration at Γ is imaginary, at 74i cm⁻¹, so the crystal would distort. That vibration's kinetic energy is 100% O.", "ε∞ is 4.26. What follows is for the undistorted crystal, and leaves out any vibration that stays imaginary with the long wave's own field. By the others, 1/ε∞ − 1/ε₀, as a mean over directions, is 0.212. The longitudinal polar modes that screen most lie between 47 and 87 meV. Of all this, only ε∞ counts as a value.", "Electrons, at Γ: the conductivity mass is 0.67, and α uses ⟨√m⟩² = 0.79, over 3 bands. Summed over the polar modes, α is 2.87, and with a mean phonon of 62 meV the length √(ħ/2mω) is 8.8 Å. The polaron is bound by 186 meV, and its mass is 1.3. With the band's anisotropy, the coupling is taken to add to the polaron's mass as α = 3.17 would in a round band. The bands' mixing, which is left out, would make the polaron heavier. By direction and band, the masses run from about 0.42 to 5.6 or more, so one mass stands for them only roughly. None of these numbers for the electrons counts as a value, since the crystal would distort.", "Holes, at Γ: the conductivity mass is 2.0, and α uses ⟨√m⟩² = 2.1, over 3 bands. Summed over the polar modes, α is 4.67, and with a mean phonon of 62 meV the length √(ħ/2mω) is 5.4 Å. The polaron is bound by 312 meV, and its mass is 8.0. The bands' mixing, which is left out, would make the polaron heavier. By direction and band, the masses run from about 1.0 to 16 or more, so one mass stands for them only roughly. So heavy a carrier, with so short a length, may really be a small polaron, which this model doesn't describe. None of these numbers for the holes counts as a value, since the crystal would distort."]}, "run_times": {"this_property": ["r²SCAN DFPT Γ-point phonons, permittivity and Born charges with their ground state (10 atoms, 4×4×4 k-mesh, 4×4×4 k-mesh for the density and further k-points of its own for the field's response): 40 s on 4 vCPUs (Intel Xeon).", "r²SCAN single point with band energies (10 atoms, 4×4×4 k-mesh, bands at 49 k-points): 8 s on 4 vCPUs (AMD EPYC).", "Together these used 3.2 vCPU-minutes."]}}